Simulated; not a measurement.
{"formula": "SrCuSF", "space_group": "P4/nmm", "property": "surface energy and band edges", "of": {"face": "(1 0 2)", "termination": "CuF, with SrS at 0.50 Å beneath it as cut"}, "method": {"name": "r²SCAN on a slab, with HSE06 for the band edges that are marked so", "program": "dft", "known_error": "In our tests on ten faces, ionisation energies were on average 0.4 eV off in HSE06 and 0.8 in r²SCAN, and up to 1.1 and 1.7 too low (MgO), and seven faces' affinities 0.3 and 0.4 eV off on average, and up to 0.9 and 1.2; the surface energy is untested."}, "notes": ["The band edges are the crystal's own, and leave out the face's states in the gap.", "The cut breaks 8.7 Sr–S (3.15 Å), 4.3 Cu–Cu (2.78 Å), 4.3 Cu–S (2.41 Å) and 4.3 Sr–F (2.45 Å) bonds per nm², for the two new faces together.", "The Cu–Cu pairs were taken for bonds by their distances alone. Here those atoms are at most weakly bonded to each other, so those pairs are better read as contacts.", "The slab is bare and stoichiometric. A learned potential (PET-OMat) chose its cut and starting positions, from which r²SCAN relaxed it, with its middle held. A reconstruction may have been missed.", "The remaining notes are on the crystal's structure and ground state.", "r²SCAN puts Cu's and Ag's filled d levels too high, so such a compound's gap is typically 0.6 to 1.1 eV too narrow, and can close."], "values": {"surface_energy_J_per_m2": 0.55, "ionisation_energy_eV": 3.62, "electron_affinity_eV": 1.58, "ionisation_energy_hse06_eV": 4.25, "electron_affinity_hse06_eV": 1.37, "gap_at_face_eV": 1.6, "filled_surface_states_above_valence_top_eV": 0.3, "empty_surface_states_below_conduction_bottom_eV": 0.14, "tensile_surface_stress_averaged_over_directions_N_per_m": 1.0, "outer_atoms_move_out_from_slab_middle_A": {"F": 0.12, "Cu": -0.49}}, "structure": {"origin_choice": 2, "cell": {"a": 3.935, "c": 8.664}, "sites": [["Sr", "2c", 0.25, 0.25, 0.3308], ["Cu", "2a", 0.75, 0.25, 0], ["S", "2c", 0.25, 0.25, 0.8396], ["F", "2b", 0.75, 0.25, 0.5]], "relaxed_in": "r²SCAN", "starting_structure": "a calculated one from the Materials Project", "slab": {"atoms": 48, "thickness_A": 17.5, "surface_cell": {"a": 3.94, "b": 11.71, "gamma": 90.0}}}, "ground_state": {"method": "r²SCAN", "program": "dft", "energy_above_hull_meV_per_atom": 0, "magnetic_order": "none"}, "run_times": {"this_property": ["The learned potential PET-OMat, first guess at the structure, which DFT may not use (8 atoms): 7 s on 4 vCPUs (AMD EPYC).", "The learned potential PET-OMat, screening and relaxations of candidate slabs, 3 runs (at most 128 atoms): from 25 s (1 face) to 3.5 min (12 faces) on 16 vCPUs (AMD EPYC), summing to 4.5 min.", "r²SCAN relaxation in a fixed cell, 8 runs (10 k-points, cell with vacuum): from 12 s (24 atoms, 5 steps) to 45 s (40 atoms, 6 steps) on 16 vCPUs (AMD EPYC), summing to 3.6 min.", "r²SCAN single point, 11 runs: from 10 s (8 atoms, 126 k-points) to 72 s (32 atoms, 12 k-points, cell with vacuum) on 4 vCPUs (AMD EPYC), summing to 6.3 min.", "r²SCAN single point, 4 runs (cell with vacuum): from 16 s (40 atoms, 18 k-points) to 29 s (48 atoms, 12 k-points) on 16 vCPUs (AMD EPYC), summing to 86 s.", "r²SCAN single point with band energies, 4 runs (cell with vacuum): from 30 s (40 atoms, 18 k-points, bands at 21 k-points) to 85 s (48 atoms, 12 k-points, bands at 21 k-points) on 16 vCPUs (AMD EPYC), summing to 3.3 min.", "r²SCAN single point with band energies (8 atoms, 64 k-points, bands at 1 k-point): 8 s on 4 vCPUs (AMD EPYC).", "HSE06 single point (8 atoms, 64 k-points): 12 s on 16 vCPUs (AMD EPYC).", "HSE06 single point, 4 runs (8 k-points, cell with vacuum): from 3.9 min (24 atoms) to 16 min (32 atoms) on 16 vCPUs, summing to 30 min.", "Together these used 12 vCPU-hours.", "These runs were for 4 cuts of its faces together."]}}